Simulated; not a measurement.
{"title": "SiH₂* → Si* + H₂(g), bridging the two atoms of one dimer (Ge and Ge) on otherwise H-covered Si(001)-2×1, with its top layer of Ge", "sort": "elimination from an adsorbed fragment", "process": "epitaxy on Si from the vapour, or its doping, pretreatment or contamination", "equation": "SiH₂* → Si* + H₂(g)", "surface": "H-covered Si(001)-2×1, with its top layer of Ge: rows of dimers, eight to a cell. Each dangling bond bears H, except at the reacting site. The site is the two atoms of one dimer (Ge and Ge), which the group bridges. In the equation, * marks a group on the surface.", "series": [{"series": "elimination from an adsorbed fragment, as the top layers change (reaction: SiH₂* → Si* + H₂(g); crystal: Si; face: (001)-2×1; cover of the other sites: H; site: the two atoms of one dimer, bridged)", "what_changes": "the top layers", "here": "with its top layer of Ge, bridging the two atoms of one dimer (Ge and Ge)"}, {"series": "elimination from an adsorbed fragment, as the cover of the other sites changes (reaction: SiH₂* → Si* + H₂(g); crystal: Si; face: (001)-2×1; top layers: with its top layer of Ge; bridging the two atoms of one dimer (Ge and Ge))", "what_changes": "the cover of the other sites", "here": "H"}, {"series": "elimination from an adsorbed fragment, as the reaction changes (crystal: Si; face: (001)-2×1; cover of the other sites: H; top layers: with its top layer of Ge; bridging the two atoms of one dimer (Ge and Ge))", "what_changes": "the reaction", "here": "SiH₂* → Si* + H₂(g)"}, {"series": "elimination from an adsorbed fragment, as the site changes (reaction: SiH₂* → Si* + H₂(g); crystal: Si; face: (001)-2×1; cover of the other sites: H; top layers: with its top layer of Ge)", "what_changes": "the site", "here": "bridging the two atoms of one dimer (Ge and Ge)"}], "method": {"slab": "The slab has 7 atomic layers, and was built at the bulk's r²SCAN+rVV10 lattice constants. Its lowest two layers are held, as is the underside's ending of H. The top's reconstruction and cover were chosen, and weren't tested against others. For this record DFT relaxed all but the 64 held atoms of the slab's 161 (Ge₁₆Si₉₇H₄₈), in a periodic cell of 15.37 by 15.37 Å at 90° (2.36 nm²) that is 25 Å high.", "dft": "Plane-wave PAW DFT in our DFT code, with a cutoff of 510 eV (around which the plane waves fade out), the single k-point (0.25, 0.25), Gaussian smearing of 0.02 eV and a dipole correction. Each gas is one molecule in a box, at the same cutoff. Structures were converged on r²SCAN+rVV10's own forces, to 0.03 eV/Å unless a doubt says otherwise, by our optimiser, in which a learned potential only chooses the next point. Each energy is then a single point with a search for lower electronic states, magnetic ones included. The values in HSE06-D3(BJ), rev-vdW-DF2, RPBE and ωB97M-V are such single points on r²SCAN+rVV10's structures, and not those methods' own minima or saddles. RPBE has no dispersion term, so can put a state that dispersion binds, as it does a large adsorbed molecule, far too high.", "search": "Paths were searched with the potential PET-MAD (PET-MAD-S 1.6, learned from r²SCAN without spin), with D3(BJ) added. From 2 choices of reacting atoms it relaxed 108 poses with the bonds half made, tried to climb from 14 of them to saddles, and drove the bonds from 10 other starts, and found 22 paths, repeats included. 2 of the lowest paths were then tried in DFT. The record gives one that runs downhill from the gas if there is one, and otherwise the lowest, preferring those without side reactions. Each saddle has a negative curvature in DFT, and was followed down on both sides. A lower path, or another reaction altogether, may exist.", "clusters": "A value “on a cluster” is the slab's in ωB97M-V, plus the named method's less ωB97M-V's on H10Ge2Si3, which is cut from each structure around the reacting atoms, with H on its 8 cut bonds. A gas is its own cluster. Those runs are our DFT code's, all-electron and scalar-relativistic, with the functionals in x2c-TZVPPall with added diffuse functions, and with no counterpoise correction. CCSD(T) is on restricted Hartree–Fock orbitals, with a frozen core and frozen natural orbitals, in x2c-TZVPPall, and MP2 adds the step to x2c-QZVPPall with diffuse functions, without extrapolating. Whatever the cluster leaves out, such as most of a molecule's binding by dispersion, stays the hybrid's. As a test of the cut, the change from r²SCAN+rVV10 to ωB97M-V in the barrier differs by 0.01 eV between cluster and slab, or 0% of that value.", "zero_point_terms": "They are harmonic, from the vibrations of 5 atoms at and around the reacting bonds, with all the others held. Each is for r²SCAN+rVV10's own states, and needn't suit a method whose value is between others.", "warnings": "The optimiser's points go through the program's interface for dynamics, which can warn of a trajectory's energy whenever the search jumps to an unrelated structure. A real change of electronic state at a given structure shows against its single point, and is then listed as a doubt."}, "known_errors": ["This sort of step hasn't been checked against measurements. Where 17 of our saddles' energies from the gas were set against experiments, mostly for small molecules on silicon and metals, r²SCAN+rVV10 was off by 0.38 eV on average (70% of their mean size), and too low in 16. On the same structures the error was 0.30 eV (55%) in rev-vdW-DF2, 0.28 eV (51%) in RPBE.", "In 94 random steps of this kind, a second search with two to four times the tries found a path more than 0.1 eV lower, or one with no barrier, in 6, where barriers averaged 1.0 eV. Six slower ones hadn't ended, and neither search can find a mechanism that wasn't among its routes.", "On our structures, mostly of non-metals, VASP's single points repeated 133 of r²SCAN+rVV10's barriers to 0.008 eV on average (1% of their mean size), and 159 reaction energies to 0.012 eV (1%). A finer k-mesh moved such values by under 0.01 eV on average (under 1%), and by 0.17 eV at most.", "Energies are electronic ones, extrapolated to no smearing, with no zero-point, thermal or entropy terms and no spin–orbit coupling. They hold for this slab and coverage, and the slab's size wasn't varied for this case."], "doubts": ["Some of these results are doubtful; see the notes after them."], "reacting_bonds": {"site_and_mechanism": "the group's H leaves with one of its own H atoms", "bonds_to_form": ["H161–H160"], "bonds_to_break": ["Si159–H161", "Si159–H160"]}, "outcome": "One saddle was found on the path.", "values": [{"quantity": "barrier", "definition": "The energy of the saddle less that of the surface before the step. The path itself starts 0.89 eV above the latter, and no barrier between those two was calculated.", "eV": {"r²SCAN+rVV10": 1.81, "CCSD(T) on a cluster": 1.92, "HSE06-D3(BJ)": 1.77, "rev-vdW-DF2": 1.66, "RPBE": 1.69, "ωB97M-V": 1.83}, "agreement": "The slab's 4 methods with dispersion span 0.17 eV, or 9% of r²SCAN+rVV10's value.", "zero_point_term_to_add_eV": {"r²SCAN+rVV10": -0.08}}, {"quantity": "reverse barrier", "definition": "The energy of the saddle less that of the path's end.", "eV": {"r²SCAN+rVV10": 0.24, "CCSD(T) on a cluster": 0.37, "HSE06-D3(BJ)": 0.27, "rev-vdW-DF2": 0.44, "RPBE": 0.48, "ωB97M-V": 0.25}, "agreement": "The slab's 4 methods with dispersion span 0.20 eV, or 83% of r²SCAN+rVV10's value.", "zero_point_term_to_add_eV": {"r²SCAN+rVV10": 0.03}}, {"quantity": "reaction energy", "definition": "The energy of the products apart less that of the surface before the step. It's negative where the step releases energy. The surface after was relaxed from this path's end, and may not be in its lowest form.", "eV": {"r²SCAN+rVV10": 1.6, "CCSD(T) on a cluster": 1.59, "HSE06-D3(BJ)": 1.56, "rev-vdW-DF2": 1.25, "RPBE": 1.19, "ωB97M-V": 1.64}, "agreement": "The slab's 4 methods with dispersion agree on the sign, and span 0.39 eV, or 24% of r²SCAN+rVV10's value. RPBE, without dispersion, has the same sign as r²SCAN+rVV10.", "zero_point_term_to_add_eV": {"r²SCAN+rVV10": -0.15}}, {"quantity": "reaction energy before anything leaves", "definition": "The energy of the path's end less that of the surface before the step.", "eV": {"r²SCAN+rVV10": 1.57, "CCSD(T) on a cluster": 1.54, "HSE06-D3(BJ)": 1.51, "rev-vdW-DF2": 1.22, "RPBE": 1.21, "ωB97M-V": 1.59}, "agreement": "The slab's 4 methods with dispersion agree on the sign, and span 0.37 eV, or 24% of r²SCAN+rVV10's value. RPBE, without dispersion, has the same sign as r²SCAN+rVV10.", "zero_point_term_to_add_eV": {"r²SCAN+rVV10": -0.12}}, {"quantity": "desorption energy of what leaves", "definition": "The energy of the products apart less that of the path's end. It includes the surface's relaxation afterwards, and no barrier to it was searched for.", "eV": {"r²SCAN+rVV10": 0.03, "CCSD(T) on a cluster": 0.04, "HSE06-D3(BJ)": 0.06, "rev-vdW-DF2": 0.03, "RPBE": -0.02, "ωB97M-V": 0.05}, "agreement": "The slab's 4 methods with dispersion agree on the sign, and span 0.03 eV.", "zero_point_term_to_add_eV": {"r²SCAN+rVV10": -0.03}}], "rate_constants": {"about": "log₁₀ of rates in s⁻¹ over one saddle at one site, by harmonic transition-state theory. Each takes its method's energies, and r²SCAN+rVV10's quantum vibrations of the atoms that the zero-point terms cover, with those under 50 cm⁻¹ raised to that. The spread is that of the methods with dispersion. It isn't the whole error, since tunnelling, other paths, anharmonic motion and the other atoms' entropy are left out. None is given where a barrier is too low for the theory, or from a molecule that the method binds by under 3kT. They haven't been checked against measurements, and aren't rates of growth or etching.", "tables": [{"of": "From the surface before the step over the saddle.", "rates": [{"celsius": 400, "log10_per_second": {"r²SCAN+rVV10": -0.2, "CCSD(T) on a cluster": -1.1, "HSE06-D3(BJ)": 0.0, "rev-vdW-DF2": 0.9, "RPBE": 0.6, "ωB97M-V": -0.4}, "spread_in_decades": 2.0}, {"celsius": 600, "log10_per_second": {"r²SCAN+rVV10": 2.8, "CCSD(T) on a cluster": 2.1, "HSE06-D3(BJ)": 3.0, "rev-vdW-DF2": 3.6, "RPBE": 3.4, "ωB97M-V": 2.6}, "spread_in_decades": 1.5}, {"celsius": 800, "log10_per_second": {"r²SCAN+rVV10": 4.7, "CCSD(T) on a cluster": 4.2, "HSE06-D3(BJ)": 4.8, "rev-vdW-DF2": 5.4, "RPBE": 5.2, "ωB97M-V": 4.5}, "spread_in_decades": 1.2}, {"celsius": 1000, "log10_per_second": {"r²SCAN+rVV10": 6.0, "CCSD(T) on a cluster": 5.5, "HSE06-D3(BJ)": 6.1, "rev-vdW-DF2": 6.6, "RPBE": 6.4, "ωB97M-V": 5.9}, "spread_in_decades": 1.1}]}]}, "states": {"about": "All of these are r²SCAN+rVV10's, unless a key names another method. An atom's number is its place in the cell, and a bonded neighbour is any atom within about 1.3 times the sum of the covalent radii, which at a saddle can be a mere contact. Energies count from the surface before the step, with any arriving gas far away. An imaginary wavenumber is from DFT's curvature along a direction that the optimiser's model gave, so its size is a lower limit. Stiff vibrations are the harmonic ones above 1300 cm⁻¹, of the atoms around the reacting bonds alone. Bader's charges are left out where their basins were doubtful, and on a slab with covalent bonds between like atoms, where their signs can mislead. Löwdin's are on another scale, and are too positive by the electrons that their orbitals miss, as their mean shows. A slab's gap and edges are those of the whole thin slab at its k-points, surface states and underside included, so they aren't the material's own. Those points omit Γ, so they can overstate even the slab's gap, and serve only to compare states. Where a molecule has no bound empty level, its LUMO is a state of its box. The dipole is the whole cell's, and is positive where its positive end is on top.", "in_order": [{"state": "the surface before the step", "is": "a minimum", "energy_eV": 0.0, "lengths_Å": {"H161–H160": 2.47, "Si159–H161": 1.48, "Si159–H160": 1.48}, "stiff_vibrations_per_cm": [2198, 2228], "bonded_neighbours_Å": {"Si159": "H160 1.48, H161 1.48, Ge11 2.34, Ge12 2.34", "H160": "Si159 1.48", "H161": "Si159 1.48"}, "loewdin_charges_e": {"Si159": 0.42, "H160": -0.04, "H161": -0.04, "mean of all atoms": 0.04}, "gap_eV": {"r²SCAN+rVV10": 1.72, "HSE06-D3(BJ)": 2.09}, "band_edges_from_the_vacuum_eV": {"r²SCAN+rVV10": {"highest_filled": -4.93, "lowest_empty": -3.21}, "HSE06-D3(BJ)": {"highest_filled": -5.07, "lowest_empty": -2.98}}, "dipole_e_Å": 0.34}, {"state": "the path's start", "is": "a minimum", "energy_eV": 0.89, "lengths_Å": {"H161–H160": 2.29, "Si159–H161": 1.52, "Si159–H160": 1.76}, "other_bonds_since_the_reactants": "Ge11–H160 formed"}, {"state": "the saddle", "is": "a saddle", "energy_eV": 1.81, "lengths_Å": {"H161–H160": 0.95, "Si159–H161": 1.66, "Si159–H160": 1.72}, "angles_deg": {"Si159–H161–H160": 77, "Si159–H160–H161": 70}, "imaginary_wavenumber_per_cm": 363, "stiff_vibrations_per_cm": [1562, 1963], "bonded_neighbours_Å": {"Si159": "H161 1.66, H160 1.72, Ge12 2.46, Ge11 2.47", "H160": "H161 0.95, Si159 1.72", "H161": "H160 0.95, Si159 1.66"}, "loewdin_charges_e": {"Si159": 0.14, "H160": 0.14, "H161": 0.07, "mean of all atoms": 0.04}, "gap_eV": {"r²SCAN+rVV10": 1.69, "HSE06-D3(BJ)": 2.07}, "dipole_e_Å": 0.32}, {"state": "the path's end", "is": "a minimum", "energy_eV": 1.57, "lengths_Å": {"H161–H160": 0.74, "Si159–H161": 3.66, "Si159–H160": 3.55}, "stiff_vibrations_per_cm": [4403], "bonded_neighbours_Å": {"Si159": "Ge11 2.34, Ge12 2.34", "H160": "H161 0.74", "H161": "H160 0.74"}, "loewdin_charges_e": {"Si159": 0.15, "H160": 0.02, "H161": 0.05, "mean of all atoms": 0.04}, "gap_eV": {"r²SCAN+rVV10": 1.25, "HSE06-D3(BJ)": 1.62}, "dipole_e_Å": 0.23}, {"state": "the surface after the step", "is": "a minimum", "bonded_neighbours_Å": {"Si159": "Ge12 2.34, Ge11 2.34"}, "loewdin_charges_e": {"Si159": 0.15, "mean of all atoms": 0.04}, "gap_eV": {"r²SCAN+rVV10": 1.24, "HSE06-D3(BJ)": 1.62}, "band_edges_from_the_vacuum_eV": {"r²SCAN+rVV10": {"highest_filled": -5.01, "lowest_empty": -3.77}, "HSE06-D3(BJ)": {"highest_filled": -5.15, "lowest_empty": -3.54}}, "dipole_e_Å": 0.21}, {"state": "the leaving gas", "is": "a molecule of H₂", "lengths_Å": {"H161–H160": 0.74}, "stiff_vibrations_per_cm": [4430], "bonded_neighbours_Å": {"H160": "H161 0.74", "H161": "H160 0.74"}, "loewdin_charges_e": {"H160": 0.04, "H161": 0.04, "mean of all atoms": 0.04}, "homo_lumo_gap_eV": {"r²SCAN+rVV10": 10.91, "HSE06-D3(BJ)": 11.49}}]}, "structures": {"about": "Positions in Å of the reacting groups and the atoms that hold them, with the vacuum along +z. The slab is periodic in its plane, so two bonded atoms may be printed a cell apart. The minima and saddles are r²SCAN+rVV10's.", "the path's start": "Ge11 8.49 7.70 14.82; Ge12 10.99 7.68 15.10; Si159 9.80 7.59 17.22; H160 8.20 7.51 16.48; H161 9.68 9.11 17.21", "the saddle": "Ge11 8.42 7.67 14.93; Ge12 10.99 7.71 15.07; Si159 9.60 7.30 17.06; H160 8.78 8.77 16.68; H161 9.41 8.92 17.38", "the path's end": "Ge11 8.17 7.71 15.11; Ge12 11.04 7.71 15.11; Si159 9.61 6.68 16.64; H160 9.67 9.90 18.16; H161 9.58 9.61 18.84"}, "notes_on_the_results": {"doubts": ["The path's start lies 0.89 eV above the surface before the step. No path up to it was converged, so a higher saddle may lie there."]}, "run_times": ["relaxations with the learned potential PET-MAD and D3(BJ) (161 atoms): 38 s on 8 vCPUs (AMD EPYC).", "search for the step's paths with the learned potential PET-MAD and D3(BJ) (161 atoms): 1,989 s on 16 vCPUs (AMD EPYC).", "r²SCAN+rVV10 relaxation in our DFT code, with the learned potential PET-MAD choosing the steps, 2 runs (159 to 161 atoms): 53 to 58 s each on 16 vCPUs (AMD EPYC).", "r²SCAN+rVV10 single point in our DFT code, with a search for lower electronic states, 6 runs (159 to 161 atoms): 100 to 2,599 s each on 16 vCPUs (AMD EPYC, Intel Xeon).", "r²SCAN+rVV10 search for saddles and their ends in our DFT code, with the learned potential PET-MAD choosing the steps (161 atoms): 732 s on 16 vCPUs (AMD EPYC).", "r²SCAN+rVV10 relaxation of a molecule in our DFT code, with the learned potential PET-MAD choosing the steps (2 atoms): 12 s on 8 vCPUs (AMD EPYC).", "r²SCAN+rVV10 single point of a molecule in our DFT code, with a search for lower electronic states (2 atoms): 35 s on 8 vCPUs (Intel Xeon).", "rev-vdW-DF2 single point of a molecule in our DFT code, with a search for lower electronic states (2 atoms): 9 s on 8 vCPUs (AMD EPYC).", "RPBE single point of a molecule in our DFT code, with a search for lower electronic states (2 atoms): 6 s on 8 vCPUs (AMD EPYC).", "HSE06-D3(BJ) single point of a molecule in our DFT code, with a search for lower electronic states (2 atoms): 9 s on 8 vCPUs (AMD EPYC).", "ωB97M-V single point of a molecule in our DFT code, with a search for lower electronic states (2 atoms): 25 s on 8 vCPUs (AMD EPYC).", "rev-vdW-DF2 single point in our DFT code, with a search for lower electronic states (161 atoms): 81 s on 16 vCPUs (AMD EPYC).", "RPBE single point in our DFT code, with a search for lower electronic states (161 atoms): 76 s on 16 vCPUs (AMD EPYC).", "HSE06-D3(BJ) single point in our DFT code, with a search for lower electronic states (161 atoms): 21 s on one H200.", "ωB97M-V single point in our DFT code, with a search for lower electronic states (161 atoms): 67 s on one H200.", "rev-vdW-DF2 single points on 3 structures in our DFT code, with a search for lower electronic states (161 atoms): 231 s on 16 vCPUs (AMD EPYC).", "RPBE single points on 3 structures in our DFT code, with a search for lower electronic states (161 atoms): 175 s on 16 vCPUs (AMD EPYC).", "HSE06-D3(BJ) single points on 3 structures in our DFT code, with a search for lower electronic states (161 atoms): 70 s on one H200.", "ωB97M-V single points on 3 structures in our DFT code, with a search for lower electronic states (161 atoms): 224 s on one H200.", "r²SCAN+rVV10 force constants by finite differences in our DFT code, 4 runs (159 to 161 atoms): 213 to 890 s each on 16 vCPUs (AMD EPYC, Intel Xeon).", "r²SCAN+rVV10 force constants by finite differences in our DFT code (2 atoms): 71 s on 8 vCPUs (Intel Xeon).", "single points of a molecule or a capped cluster in HSE06-D3(BJ), ωB97M-V, r²SCAN+rVV10, in a triple-zeta basis, in our DFT code, 5 runs (2 to 15 atoms): 5 to 14 s each on 8 vCPUs (AMD EPYC).", "CCSD(T) of a molecule or a capped cluster in a triple-zeta basis, with MP2 in a quadruple-zeta one, in our DFT code, 4 runs (13 to 15 atoms): 49 to 71 s each on 16 vCPUs (AMD EPYC, Intel Xeon).", "CCSD(T) of a molecule or a capped cluster in a triple-zeta basis, with MP2 in a quadruple-zeta one, in our DFT code (2 atoms): 5 s on 8 vCPUs (AMD EPYC)."]}